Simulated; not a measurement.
{"title": "A matched pair for the selective deposition of Ru: RuCpEt(CO)₂, with SiMe₃(NMe₂) as the inhibitor, on Ru(0001) and on SiO₂", "precursor": "RuCpEt(CO)₂ [dicarbonyl(cyclopentadienyl)(ethyl)ruthenium]", "inhibitor": "SiMe₃(NMe₂) [(dimethylamino)trimethylsilane]", "co-reactant": "H₂ [hydrogen]", "series": ["Selective deposition: each precursor, after SiMe₃(NMe₂) [(dimethylamino)trimethylsilane], on two surfaces. The first is bare Ru(0001), and the second is amorphous SiO₂ with 4.1 OH per nm²", "Selective deposition: RuCpEt(CO)₂ [dicarbonyl(cyclopentadienyl)(ethyl)ruthenium], after each inhibitor, on two surfaces. The first is bare Ru(0001), and the second is amorphous SiO₂ with 4.1 OH per nm²"], "method": "Plane-wave PAW DFT, on periodic slabs. Learned potentials quenched any glass and proposed the poses and paths, and r²SCAN+rVV10 refined the lowest, so it gives the structures, bond lengths and charges. The other functionals' energies are single points on those structures, with hybrids only where the slab has a gap. A lower pose or path may exist, and only a few sorts of first reaction were searched. On a layer those were up to three sorts at what is left of the surface, and one attack on the inhibitor.", "known_errors": "Such calculations failed our test of whether they predict a measured selectivity. A kinetic rule, which we fixed beforehand, turned their energies into a call of growth on one surface, on the other, or with no selectivity. It was right for 22 of 50 published cases (44%), where always saying “no selectivity” is right for 25. Of the 25 selective cases it got 6 and had 3 backwards, and it called 9 of the other 25 selective. Where all the functionals agreed it was right for 19 of 38. On 24 further cases it got 11, as does that same guess. This tests the slabs, the energies and that rule together, and says nothing of any one energy's accuracy. The simpler comparisons of rates that are given here weren't tested themselves, and neither they nor the methods' agreement should be read as a forecast of whether or where a film grows. Each surface is one small, ideal patch, which is taken to stay as it is. A rate is that of the most reactive site that was found, however scarce, so a face with few such sites can seem as reactive as one with many. Steps, grain boundaries, dirt, later reactions, the precursor's decomposition in the gas and the growth of nuclei are left out, so a ratio of first steps' rates isn't a film's selectivity. This method's transition states missed our check against measurements: r²SCAN+rVV10 put 18 of 19, mostly of small molecules on silicon and metals, lower against the gas than experiments do, and was off by 0.38 eV on average (76% of their mean size, or 3.7 decades in a rate at 250 °C), and rev-vdW-DF2 by 0.30 eV (59%). A second check judged r²SCAN+rVV10's mean errors by pass marks that we fixed beforehand. Its measurements are mostly of small molecules, and its desorptions mostly of weakly bound ones, near 200 K. The 55 free-energy barriers to desorption from metals were 22% off, mostly too high, which passes, but is no better than guessing one value for all (rev-vdW-DF2 was 30% off, mostly too low, and misses). Without Au and Ag r²SCAN+rVV10's error is 32%, which would miss. The 31 on bare oxides and graphite were 18% off, which passes (rev-vdW-DF2 was 29% off, and misses). The 20 prefactors of desorption were 1.5 decades off, mostly too high, which only just passes, but is no better than guessing one value for all. The 16 free-energy barriers to a first reaction on metals were 26% off, mostly too low, which misses (rev-vdW-DF2 was 26% off, mostly too low, and misses). The 14 free-energy barriers to a layer's decomposition on metals were 51% off, mostly too high, which misses, and is no better than guessing one value for all (rev-vdW-DF2 was 50% off, and misses). The worst was four times too high, in a perfect layer that left its fragments no free site, and 3 more layers gave no value. The 10 chances that a precursor reacts at a collision were 4.2 decades off, too high in 8, which misses, and is no better than guessing one value for all (rev-vdW-DF2 was 4.0 decades off, too high in 8, and misses). About half of those references are our estimates from the dose that saturates a face, whereas the calculation is for its best site. The 12 chances that H₂ or CH₄ reacts at a collision with a metal were 1.6 decades off, too high in 12, which passes (rev-vdW-DF2 was 1.0 decades off, too high in 10, and passes). The 43 full layers' densities were 27% off, which misses. On metals the outcome was right for 42 of 43 molecules that react on heating, and 18 of 27 that leave whole, which misses. Another 5 of its slowest cases hadn't ended. No rate was checked for a precursor of Mo, Ru or Hf, on a native oxide, or for any precursor on a layer. The SiO₂ slab isn't in its lowest form. The values here count from the slab as it was prepared, unless they say otherwise.", "definitions": "Energies are electronic ones, in eV, with no zero-point term. A binding energy, a top and a reaction energy count from the surface and the molecule apart, and are negative where they lie lower. A reaction's top is its highest saddle, or what stands in for one, and its products may lie higher still. Its barrier is that top above the whole molecule's bound state, as it's given. No barrier was searched between that state and the gas or a path's start, so the desorption barrier is taken as the binding's size. A reaction's values are those of the site where its path was followed, and its product may lie lower at another. A table of the fastest reaction's rates takes each method's own fastest at each temperature. But on a layer each reaction's way in from the gas was followed too, and gives the top where it's the harder step. A layer's loss counts from the intact layer, with any co-reactant apart. It's that of one of the better-held molecules, so a weaker one may go sooner, and the last ones later. A method that has no value for it is given r²SCAN+rVV10's in the fates. Those and the uptakes are a freshly dosed layer's, before any co-reactant. A star marks what is bound to the surface, and ·H a molecule or ligand that has taken up a hydrogen.", "rates": {"about": "Rates are by transition-state theory, from each named method's energies on r²SCAN+rVV10's structures, with a value for each temperature. The spread is the range of the methods' logarithms. rev-vdW-DF2 and optB88-vdW are close kin, so their agreement shows little. Gases are ideal, with their translation, rigid rotation, symmetry number and spin. Calculated vibrations are r²SCAN+rVV10's harmonic ones, of the whole molecule and of the surface's light atoms that it engages. A small imaginary one counts as real, and any under 50 cm⁻¹ is raised to that. Estimated vibrations come from a rule of ours, which turns a gas's rigid motions into soft vibrations and is fitted to calculated ones, so their prefactors are only typical ones. On 919 calculated states, most of them outside that fit, it misses the free energy's thermal part by 12% on average (about 13-fold in a rate at 280 °C), and by far more with bulky ligands, so it's shifted to match a like calculated state where there is one. For a bulky precursor that is bonded or reacting on an insulator's layer, that shift instead comes from fits of ours to how tightly its structure is held, made on about 4,000 calculated states. With each face left out in turn, they miss those states' thermal part by 5% on average (about threefold in a rate at 250 °C). They're less sure in the most crowded states, and at a top that is no saddle. On a conductor's layer the same fits are used, and are less sure, since they were made on insulators. They're corrected there by half of their mean miss on the clean face, for that precursor or else for others. Every site is taken to cover 0.2 nm², to match the calculated one, to ignore its neighbours and to trap each molecule that strikes it while it's empty. Desorption follows from that by detailed balance. “At once” marks a constant over kT/h, about 10¹³ s⁻¹, where this theory fails and no spread is given. A reaction's rate is how fast an unreacted site is converted for good, if that were its only reaction. A product can fall back until its by-product leaves, or until a further step uses it up, which is assumed to take a second. Only the time that a site spends unreacted is counted, so a rate can exceed that step's. A layer's group that leaves as a molecule counts as lost only once it's in the gas. An H atom that splits off an arriving molecule on a metal is assumed not to return. The rate includes the wait for a molecule, so it can't exceed the collisions, and methods that all reach that limit may still differ on the barrier. Tunnelling, other conformers and a weakly bound molecule's free gliding are left out, so the spread isn't the whole error. These are single steps on an ideal face, and not rates of growth.", "celsius": [150, 250, 350], "pressures_Pa": {"precursor": 10, "inhibitor": 100, "co-reactant": 100}}, "surfaces": {"Ru(0001)": {"is": "bare Ru(0001)", "work_function_eV": {"r²SCAN+rVV10": 5.15}}, "SiO₂": {"is": "amorphous SiO₂ with 4.1 OH per nm²", "note": "This is one patch of 1.5 nm² of one glass, whose sites differ from each other and from other patches'. It has strained small rings, and hollows about 5 Å deep.", "slab's_band_edges_from_the_vacuum_eV": {"r²SCAN+rVV10": {"highest_filled": -8.15, "lowest_empty": -1.93}, "HSE06-D3(BJ)": {"highest_filled": -9.09, "lowest_empty": -1.75}}}}, "precursor_on_the_clean_surfaces": {"Ru(0001)": {"cell": "1.01 nm², 64 atoms before the gas, 3×3 k-points and 540 eV", "whole_molecule": {"held_by": "5 bonds between its C and the face's Ru, 2 bonds between its O and the face's Ru and 3 bonds between its Ru and the face's Ru", "shortest_distances_Å": {"its C to the face's Ru": 2.04, "its O to the face's Ru": 2.13}, "its_most_stretched_bond": "C–O, by 9%", "bader_charge_of_the_bound_molecule_e": -0.93, "binding_energy_eV": {"r²SCAN+rVV10": -3.23, "rev-vdW-DF2": -2.72, "optB88-vdW": -2.55, "spread": "0.68 eV (21%)"}, "vibrations": "calculated", "desorption": {"log10_prefactor_per_second_at_250_C": 19.8, "log10_rate_constant_per_second": {"r²SCAN+rVV10": [-18.4, -11.1, -6.1], "rev-vdW-DF2": [-12.3, -6.1, -2.0], "optB88-vdW": [-10.3, -4.5, -0.6], "spread": [8.1, 6.6, 5.5]}}}, "fastest_reaction_by_r²SCAN+rVV10_at_250_C": {"equation": "RuCpEt(CO)₂ → C₉H₉O₂Ru* + H*, by C–H scission", "doubts": ["Some of these results are doubtful; see the notes after them."], "sort": "scission of one of its C–H bonds", "lengths_at_its_top_Å": {"C–H, parting": 1.43}, "bader_charge_of_the_gas's_atoms_at_its_end_e": -1.42, "reaction_energy_eV": {"r²SCAN+rVV10": -3.64, "rev-vdW-DF2": -3.07, "optB88-vdW": -2.77, "spread": "0.87 eV (24%)"}, "vibrations": "calculated and estimated", "log10_prefactor_per_second_at_250_C": 12.9, "notes_on_the_results": {"doubts": ["Another proposed path, which might be lower, came to nothing in DFT."]}}, "other_reactions": [{"equation": "RuCpEt(CO)₂ → Ru(C₅H₅)Et(CO)* + CO*", "doubts": ["Some of these results are doubtful; see the notes after them."], "r²SCAN+rVV10": {"reaction_energy_eV": -3.89}, "notes_on_the_results": {"doubts": ["Its reaction energy is that of a lower form of the product, to which no way was calculated."]}}]}, "SiO₂": {"cell": "1.45 nm², 101 atoms before the gas, 1×1 k-points and 540 eV", "doubts": ["Some of these results are doubtful; see the notes after them."], "whole_molecule": {"held_by": "2 hydrogen bonds between its O and the face's H", "shortest_distances_Å": {"its O to the face's H": 1.78}, "bader_charge_of_the_bound_molecule_e": 0.03, "binding_energy_eV": {"r²SCAN+rVV10": -1.08, "rev-vdW-DF2": -0.96, "optB88-vdW": -1.32, "HSE06-D3(BJ)": -1.16, "ωB97M-V": -1.03, "spread": "0.36 eV (33%)"}, "vibrations": "calculated", "desorption": {"log10_prefactor_per_second_at_250_C": 19.2, "log10_rate_constant_per_second": {"r²SCAN+rVV10": [7.8, 10.0, 11.4], "rev-vdW-DF2": [9.1, 11.1, 12.4], "optB88-vdW": [4.9, 7.6, 9.5], "HSE06-D3(BJ)": [6.8, 9.2, 10.8], "ωB97M-V": [8.3, 10.4, 11.8], "spread": [4.2, 3.5, 2.9]}}}, "fastest_reaction_by_r²SCAN+rVV10_at_250_C": {"equation": "O–H* + RuCpEt(CO)₂ → O–Ru(C₅H₅)(CO)₂* + C₂H₆", "doubts": ["Its top is the highest structure on the lowest way through all that DFT's search calculated, and may be no true saddle.", "Some of these results are doubtful; see the notes after them."], "sort": "exchange of its Et with the face's O–H", "lengths_at_its_top_Å": {"O–H, parting": 1.42, "Ru–C, parting": 2.34, "H–C, forming": 1.39, "Ru–O, forming": 3.1}, "reaction_energy_with_the_by_product_in_the_gas_eV": {"r²SCAN+rVV10": -1.17, "rev-vdW-DF2": -1.12, "optB88-vdW": -1.42, "HSE06-D3(BJ)": -1.27, "ωB97M-V": -1.4, "spread": "0.30 eV (26%)"}, "desorption_barrier_of_the_by_product_eV": {"r²SCAN+rVV10": 0.19, "rev-vdW-DF2": 0.16, "optB88-vdW": 0.24, "HSE06-D3(BJ)": 0.19, "ωB97M-V": 0.19, "spread": "0.08 eV (42%)"}, "vibrations": "calculated", "log10_prefactor_per_second_at_250_C": 14.1, "notes_on_the_results": {"doubts": ["An approximate top stands in for its transition state, so its rate is rough."]}}, "other_reactions": [{"equation": "O–H* + RuCpEt(CO)₂ → O–RuEt(CO)₂* + CpH", "doubts": ["Some of these results are doubtful; see the notes after them."], "r²SCAN+rVV10": {"reaction_energy_with_the_by_product_in_the_gas_eV": 1.08, "the_same_with_the_product_settled_to_a_lower_form_which_the_rates_do_not_use_eV": 0.85}, "notes_on_the_results": {"doubts": ["Its rate has the by-product leave before the product takes its settled form, which has more bonds to the face. If the two go together, the reaction may last more readily than its rate says, by up to 2.1 decades in r²SCAN+rVV10 at 250 °C."]}}, {"equation": "RuCpEt(CO)₂ → Ru(C₅H₅)Et(CO)* + CO", "r²SCAN+rVV10": {"reaction_energy_with_the_by_product_in_the_gas_eV": 1.46, "the_same_with_the_product_settled_to_a_lower_form_which_the_rates_do_not_use_eV": 1.31}}], "notes_on_the_results": {"doubts": ["D3's coefficients for Ru switch near these structures, by a step of about 0.08 eV for each such atom, so HSE06-D3(BJ)'s values are less sure."]}}}, "inhibitor_on_the_clean_surfaces": {"Ru(0001)": {"cell": "1.01 nm², 64 atoms before the gas, 3×3 k-points and 510 eV", "whole_molecule": {"held_by": "1 bond between its N and the face's Ru", "shortest_distances_Å": {"its N to the face's Ru": 2.35}, "its_most_stretched_bond": "Si–N, by 5%", "bader_charge_of_the_bound_molecule_e": 0.03, "binding_energy_eV": {"r²SCAN+rVV10": -1.45, "rev-vdW-DF2": -1.1, "optB88-vdW": -1.15, "spread": "0.35 eV (24%)"}, "vibrations": "calculated", "desorption": {"log10_prefactor_per_second_at_250_C": 18.7, "log10_rate_constant_per_second": {"r²SCAN+rVV10": [1.7, 5.0, 7.2], "rev-vdW-DF2": [5.9, 8.4, 10.0], "optB88-vdW": [5.3, 7.9, 9.6], "spread": [4.2, 3.4, 2.8]}}}, "fastest_reaction_by_r²SCAN+rVV10_at_250_C": {"equation": "SiMe₃(NMe₂) → C₅H₁₄NSi* + H*, by C–H scission", "doubts": ["Some of these results are doubtful; see the notes after them."], "sort": "scission of one of its C–H bonds", "lengths_at_its_top_Å": {"C–H, parting": 1.45}, "bader_charge_of_the_gas's_atoms_at_its_end_e": -0.6, "reaction_energy_eV": {"r²SCAN+rVV10": -2.25, "rev-vdW-DF2": -1.81, "optB88-vdW": -1.68, "spread": "0.57 eV (25%)"}, "vibrations": "calculated", "log10_prefactor_per_second_at_250_C": 12.0, "notes_on_the_results": {"doubts": ["Its reaction energy is that of a lower form of the product, to which no way was calculated."]}}, "other_reactions": [{"equation": "SiMe₃(NMe₂) → SiMe₃* + NMe₂*", "doubts": ["Some of these results are doubtful; see the notes after them."], "r²SCAN+rVV10": {"reaction_energy_eV": -2.14}, "notes_on_the_results": {"doubts": ["No path was found.", "On its path the molecule comes near its periodic image, so the values include that contact.", "Its reaction energy is that of a lower form of the product, to which no way was calculated."]}}]}, "SiO₂": {"cell": "1.45 nm², 101 atoms before the gas, 1×1 k-points and 540 eV", "whole_molecule": {"held_by": "1 hydrogen bond between its N and the face's H", "shortest_distances_Å": {"its N to the face's H": 1.61}, "its_most_stretched_bond": "Si–N, by 3%", "bader_charge_of_the_bound_molecule_e": 0.12, "binding_energy_eV": {"r²SCAN+rVV10": -1.08, "rev-vdW-DF2": -1.06, "optB88-vdW": -1.3, "HSE06-D3(BJ)": -1.18, "ωB97M-V": -1.06, "spread": "0.24 eV (22%)"}, "vibrations": "calculated", "desorption": {"log10_prefactor_per_second_at_250_C": 18.4, "log10_rate_constant_per_second": {"r²SCAN+rVV10": [6.5, 8.8, 10.3], "rev-vdW-DF2": [6.8, 9.0, 10.5], "optB88-vdW": [4.0, 6.7, 8.6], "HSE06-D3(BJ)": [5.4, 7.9, 9.6], "ωB97M-V": [6.9, 9.1, 10.6], "spread": [2.9, 2.4, 2.0]}}}, "fastest_reaction_by_r²SCAN+rVV10_at_250_C": {"equation": "O–H* + SiMe₃(NMe₂) → O–SiMe₃* + HNMe₂", "doubts": ["Some of these results are doubtful; see the notes after them."], "sort": "exchange of its NMe₂ with the face's O–H", "lengths_at_its_top_Å": {"O–H, parting": 2.16, "H–N, forming": 1.02, "Si–O, forming": 1.93}, "reaction_energy_with_the_by_product_in_the_gas_eV": {"r²SCAN+rVV10": -0.99, "rev-vdW-DF2": -0.92, "optB88-vdW": -1.02, "HSE06-D3(BJ)": -1.01, "ωB97M-V": -1.0, "spread": "0.10 eV (10%)"}, "desorption_barrier_of_the_by_product_eV": {"r²SCAN+rVV10": 0.51, "rev-vdW-DF2": 0.47, "optB88-vdW": 0.66, "HSE06-D3(BJ)": 0.54, "ωB97M-V": 0.54, "spread": "0.19 eV (37%)"}, "vibrations": "calculated", "log10_prefactor_per_second_at_250_C": 12.1, "notes_on_the_results": {"doubts": ["An approximate top stands in for its transition state, so its rate is rough.", "Its top is a saddle that a separate search of ours found, and wasn't converged again here."]}}}}, "inhibitor_layers": {"Ru(0001)": {"form": "a layer of SiC₅H₁₄N from SiMe₃(NMe₂), held by C–Ru and N–Ru bonds (SiMe₃(NMe₂) → SiC₅H₁₄N* + ½ H₂)", "molecules_in_the_cell": 3, "molecules_per_nm2": 1.9, "height_Å": 5.4, "bonds_to_the_face": {"C–Ru": {"for_each_molecule": 3.0, "mean_Å": 2.33}, "N–Ru": {"for_each_molecule": 1.0, "mean_Å": 2.34}}, "share_of_the_face_hidden_from_above": 0.8, "widest_opening_from_above_Å": 1.8, "widest_opening_with_one_missing_Å": 7.6, "energy_of_adding_the_first_eV": {"r²SCAN+rVV10": -1.65, "rev-vdW-DF2": -1.35, "optB88-vdW": -1.29, "spread": "0.36 eV (22%)"}, "loss_by_heat": {"equation": "C₅H₁₄NSi* → CH₂* + C₄H₁₂NSi*", "doubts": ["Only the scission of one of each molecule's Si–C bonds was searched. Its other bonds may part far sooner.", "Some of these results are doubtful; see the notes after them."], "reaction_energy_eV": {"r²SCAN+rVV10": -0.73, "rev-vdW-DF2": -0.68, "optB88-vdW": -0.59, "spread": "0.14 eV (19%)"}, "vibrations": "calculated and estimated", "log10_rate_of_crossing_its_top_per_molecule_per_second": {"r²SCAN+rVV10": [10.1, 10.6, 11.0], "rev-vdW-DF2": [10.3, 10.8, 11.1], "optB88-vdW": [9.4, 10.1, 10.5], "spread": [0.9, 0.7, 0.6]}, "notes_on_the_results": {"doubts": ["By r²SCAN+rVV10 at 250 °C its product mostly falls back, so its rate of crossing is an upper limit on its decomposing by this path.", "Another proposed path, which might be lower, came to nothing in DFT.", "In C₅H₁₄NSi* → CH₂* + C₄H₁₂NSi* nothing was followed to the gas. Its products were reached by no joined path, and may still lie far above their lowest places. So the molecule may decompose nearly as fast as it crosses that top.", "Its reaction energy is that of a lower form of the product, to which no way was calculated."]}}, "loss_by_H₂": {"equation": "C₅H₁₄NSi* + H₂ → SiMe₃(NMe₂) + H*", "doubts": ["Some of these results are doubtful; see the notes after them."], "reaction_energy_with_the_by_product_in_the_gas_eV": {"r²SCAN+rVV10": 0.61, "rev-vdW-DF2": 0.45, "optB88-vdW": 0.54, "spread": "0.16 eV (26%)"}, "vibrations": "calculated", "log10_rate_per_molecule_per_second": {"r²SCAN+rVV10": [-1.6, 2.5, 4.5], "rev-vdW-DF2": [1.6, 3.6, 3.9], "optB88-vdW": [2.0, 3.4, 3.5], "spread": [3.6, 1.1, 1.0]}, "notes_on_the_results": {"doubts": ["Its path passes through a minimum at -1.14 eV in r²SCAN+rVV10, and its rate includes the wait there, with another state's vibrations standing in for that minimum's.", "This is of H₂'s binding. The face has rearranged under the bound molecule, in that 2 of its Ru–C and 1 of its Ru–H bonds parted. The binding includes that, and no barrier to it was searched for.", "This is of H₂'s binding. The bound molecule has a bond far longer than in the gas (H–H, by 31%), so it's only loosely called whole.", "The layer is crowded, in that its weakest molecule gains 0.4 eV less than a lone one in r²SCAN+rVV10. Any one molecule's loss can relieve that, so a fast loss may only thin the layer."]}}}, "SiO₂": {"form": "a layer of SiC₃H₉ from SiMe₃(NMe₂), held by Si–O bonds, in place of some of the face's H (SiMe₃(NMe₂) + H* → SiC₃H₉* + C₂H₇N)", "molecules_in_the_cell": 4, "molecules_per_nm2": 2.8, "height_Å": 3.1, "bonds_to_the_face": {"Si–O": {"for_each_molecule": 1.0, "mean_Å": 1.67}}, "share_of_the_face_hidden_from_above": 0.79, "widest_opening_from_above_Å": 3.2, "widest_opening_with_one_missing_Å": 5.1, "face's_protons_left_in_the_cell": {"O–H": 2}, "energy_of_adding_the_first_eV": {"r²SCAN+rVV10": -1.06, "rev-vdW-DF2": -0.97, "optB88-vdW": -1.11, "HSE06-D3(BJ)": -1.12, "ωB97M-V": -1.06, "spread": "0.15 eV (14%)"}, "loss_by_heat": {"equation": "C₃H₉OSi* + H* → C₃H₁₀OSi", "doubts": ["Some of these results are doubtful; see the notes after them."], "reaction_energy_with_the_by_product_in_the_gas_eV": {"r²SCAN+rVV10": 2.16, "rev-vdW-DF2": 1.95, "optB88-vdW": 2.21, "HSE06-D3(BJ)": 2.31, "ωB97M-V": 2.17, "spread": "0.36 eV (17%)"}, "vibrations": "calculated and estimated", "log10_rate_per_molecule_per_second": {"r²SCAN+rVV10": [-5.6, -1.4, 1.1], "rev-vdW-DF2": [-3.7, -0.4, 1.9], "optB88-vdW": [-6.0, -1.5, 1.2], "HSE06-D3(BJ)": [-7.2, -2.5, 0.2], "ωB97M-V": [-5.7, -1.7, 0.8], "spread": [3.5, 2.1, 1.7]}, "notes_on_the_results": {"doubts": ["Its top has no imaginary vibration among the atoms that were moved, so it's very flat, or needs more of the face to move.", "A path with a saddle 0.28 eV lower was passed over, for its poorer product or its other stages.", "The step C₃H₉OSi* + H* → C₃H₁₀OSi uses up a cell's 2 remaining acidic H, so by itself it can take at most 2 of its 4 molecules, and only thins the layer.", "The layer is crowded, in that its weakest molecule gains 0.4 eV less than a lone one in r²SCAN+rVV10. Any one molecule's loss can relieve that, so a fast loss may only thin the layer."]}}, "loss_by_H₂": {"equation": "C₃H₉Si* + H₂ → C₃H₁₀Si + H*", "doubts": ["Some of these results are doubtful; see the notes after them."], "reaction_energy_with_the_by_product_in_the_gas_eV": {"rev-vdW-DF2": 1.13, "optB88-vdW": 1.4, "HSE06-D3(BJ)": 1.21, "ωB97M-V": 1.29}, "vibrations": "calculated", "log10_rate_per_molecule_per_second": {"rev-vdW-DF2": [-24.9, -19.4, -15.7], "optB88-vdW": [-25.6, -20.0, -16.1], "HSE06-D3(BJ)": [-25.7, -16.2], "ωB97M-V": [-27.4, -21.4, -17.4]}, "notes_on_the_results": {"doubts": ["The layer is crowded, in that its weakest molecule gains 0.4 eV less than a lone one in r²SCAN+rVV10. Any one molecule's loss can relieve that, so a fast loss may only thin the layer."]}}}}, "precursor_on_a_full_layer": {"Ru(0001)": {"note": "These take the layer as given, though r²SCAN+rVV10 doesn't show it to stay at 150 or 250 or 350 °C.", "cell": "1.57 nm², with 163 atoms in the slab and its layer, 2×2 k-points and a cutoff of 540 eV", "whole_molecule": {"held_by": "no bond or hydrogen bond, going by distances", "shortest_distances_Å": {"its H to an inhibitor's H": 2.34}, "height_of_its_Ru_above_the_undisturbed_layer's_highest_heavy_atom_Å": 2.1, "bader_charge_of_the_bound_molecule_e": -0.01, "binding_energy_eV": {"r²SCAN+rVV10": -0.58, "rev-vdW-DF2": -0.46, "optB88-vdW": -0.66, "spread": "0.20 eV (34%)"}, "vibrations": "estimated", "desorption": {"log10_rate_constant_per_second": {"r²SCAN+rVV10": [12.4, "at once", "at once"], "rev-vdW-DF2": ["at once", "at once", "at once"], "optB88-vdW": [11.4, 12.6, "at once"]}}}, "other_reactions": [{"equation": "RuCpEt(CO)₂ → C₉H₉O₂Ru* + H*, by C–H scission", "doubts": ["Some of these results are doubtful; see the notes after them."], "notes_on_the_results": {"doubts": ["Its saddle wasn't followed down to the reactants and the products.", "The search moved inhibitors by up to 4.4 Å across the face, and the energies include that. No barrier to those moves was calculated, so the layer may block more than this shows."]}}]}, "SiO₂": {"note": "These take the layer as given, though r²SCAN+rVV10 doesn't show it to stay at 350 °C.", "cell": "1.45 nm², with 149 atoms in the slab and its layer, 1×1 k-points and a cutoff of 540 eV", "doubts": ["Some of these results are doubtful; see the notes after them."], "whole_molecule": {"held_by": "no bond or hydrogen bond, going by distances", "shortest_distances_Å": {"its H to an inhibitor's H": 2.24}, "height_of_its_Ru_above_the_undisturbed_layer's_highest_heavy_atom_Å": 1.0, "bader_charge_of_the_bound_molecule_e": -0.01, "binding_energy_eV": {"r²SCAN+rVV10": -0.6, "rev-vdW-DF2": -0.49, "optB88-vdW": -0.84, "HSE06-D3(BJ)": -0.62, "ωB97M-V": -0.71, "spread": "0.35 eV (58%)"}, "vibrations": "estimated", "desorption": {"log10_rate_constant_per_second": {"r²SCAN+rVV10": [12.1, "at once", "at once"], "rev-vdW-DF2": ["at once", "at once", "at once"], "optB88-vdW": [9.3, 11.0, 12.1], "HSE06-D3(BJ)": [11.9, "at once", "at once"], "ωB97M-V": [10.8, 12.2, 13.1]}}}, "notes_on_the_results": {"doubts": ["D3's coefficients for Ru switch near these structures, by a step of about 0.12 eV for each such atom, so HSE06-D3(BJ)'s values are less sure."]}}}, "precursor_on_a_layer_with_one_molecule_missing": {"Ru(0001)": {"note": "These take the layer as given, though r²SCAN+rVV10 doesn't show it to stay at 150 or 250 or 350 °C.", "cell": "1.57 nm², with 142 atoms in the slab and its layer, 2×2 k-points and a cutoff of 540 eV", "not_searched": ["No further reaction was searched, since in the learned potential the precursor reacts freely with the face itself."], "whole_molecule": {"held_by": "bonding of its C to the face's Ru, bonding of its Ru to the face's Ru and bonding of its O to the face's Ru", "shortest_distances_Å": {"its C to the face's Ru": 1.93}, "height_of_its_Ru_above_the_undisturbed_layer's_highest_heavy_atom_Å": -2.1, "bader_charge_of_the_bound_molecule_e": -1.06, "binding_energy_eV": {"r²SCAN+rVV10": -3.27, "rev-vdW-DF2": -2.81, "optB88-vdW": -2.82, "spread": "0.46 eV (14%)"}, "vibrations": "estimated", "desorption": {"log10_prefactor_per_second_at_250_C": 19.8, "log10_rate_constant_per_second": {"r²SCAN+rVV10": [-18.4, -11.1, -6.2], "rev-vdW-DF2": [-13.0, -6.7, -2.4], "optB88-vdW": [-13.0, -6.8, -2.5], "spread": [5.4, 4.4, 3.8]}}}, "fastest_reaction_by_r²SCAN+rVV10_at_250_C": {"equation": "RuCpEt(CO)₂ → Ru(C₅H₅)Et(CO)* + CO*", "doubts": ["Some of these results are doubtful; see the notes after them."], "sort": "scission of its Ru–CO bond", "lengths_at_its_top_Å": {"Ru–C, parting": 2.42}, "reaction_energy_eV": {"r²SCAN+rVV10": -3.38, "rev-vdW-DF2": -2.77, "optB88-vdW": -2.89, "spread": "0.61 eV (18%)"}, "vibrations": "estimated", "log10_prefactor_per_second_at_250_C": 12.5, "notes_on_the_results": {"doubts": ["By r²SCAN+rVV10 at 250 °C its product mostly falls back, so its rate rests on the assumed further step, and would be higher if that is quicker, as when its parts move apart on the metal or one of them desorbs."]}}}, "SiO₂": {"note": "These take the layer as given, though r²SCAN+rVV10 doesn't show it to stay at 350 °C.", "cell": "1.45 nm², with 137 atoms in the slab and its layer, 1×1 k-points and a cutoff of 540 eV", "doubts": ["Some of these results are doubtful; see the notes after them."], "whole_molecule": {"held_by": "no bond or hydrogen bond, going by distances", "shortest_distances_Å": {"its H to the face's O": 2.3}, "height_of_its_Ru_above_the_undisturbed_layer's_highest_heavy_atom_Å": 1.5, "bader_charge_of_the_bound_molecule_e": -0.01, "binding_energy_eV": {"r²SCAN+rVV10": -0.7, "rev-vdW-DF2": -0.67, "optB88-vdW": -0.95, "HSE06-D3(BJ)": -0.81, "ωB97M-V": -0.77, "spread": "0.28 eV (40%)"}, "vibrations": "estimated", "desorption": {"log10_prefactor_per_second_at_250_C": 17.9, "log10_rate_constant_per_second": {"r²SCAN+rVV10": [10.9, 12.3, "at once"], "rev-vdW-DF2": [11.3, 12.6, "at once"], "optB88-vdW": [8.0, 9.9, 11.2], "HSE06-D3(BJ)": [9.6, 11.2, 12.3], "ωB97M-V": [10.1, 11.6, 12.6], "spread": [3.3, 2.7, null]}}}, "fastest_reaction_by_r²SCAN+rVV10_at_250_C": {"equation": "O–H* + RuCpEt(CO)₂ → O–RuEt(CO)₂* + CpH", "sort": "exchange of its C₅H₅ with the face's O–H", "lengths_at_its_top_Å": {"O–H, parting": 1.3, "H–C, forming": 1.33, "Ru–O, forming": 2.16}, "reaction_energy_with_the_by_product_in_the_gas_eV": {"r²SCAN+rVV10": 1.44, "rev-vdW-DF2": 1.51, "optB88-vdW": 1.22, "HSE06-D3(BJ)": 1.52, "ωB97M-V": 1.63, "spread": "0.41 eV (28%)"}, "desorption_barrier_of_the_by_product_eV": {"r²SCAN+rVV10": 0.86, "rev-vdW-DF2": 0.7, "optB88-vdW": 0.88, "HSE06-D3(BJ)": 0.83, "ωB97M-V": 1.03, "spread": "0.33 eV (38%)"}, "vibrations": "calculated and estimated", "log10_prefactor_per_second_at_250_C": 12.6}, "other_reactions": [{"equation": "O–H* + RuCpEt(CO)₂ → O–Ru(C₅H₅)(CO)₂* + C₂H₆", "r²SCAN+rVV10": {"reaction_energy_with_the_by_product_in_the_gas_eV": -0.34}}, {"equation": "RuCpEt(CO)₂ → Ru(C₅H₅)Et(CO)* + CO", "r²SCAN+rVV10": {"reaction_energy_with_the_by_product_in_the_gas_eV": 1.68}}], "notes_on_the_results": {"doubts": ["D3's coefficients for Ru switch near these structures, by a step of about 0.11 eV for each such atom, so HSE06-D3(BJ)'s values are less sure."]}}}, "comparison": {"about": "These are calculated steps on ideal slabs, and no forecast of whether or where a film grows, even where the methods agree. A rule that we built on such steps called 22 of 50 published cases of selective deposition rightly (44%), where always saying “no selectivity” gets 25. What follows comes from the same states as the rates above. The precursor's uptake is how often an empty site gains it for at least a second. Where the bound molecule stays that long, every collision is assumed to count, less any that a calculated saddle before that state turns back. Otherwise it's the collisions times the chance of its likeliest reaction that leaves its central atom there. It has a range where a product can fall back or carry that atom off, or where the whole molecule, if it ignored its neighbours, would fill most sites but leaves within a second, as the further step that uses that state up takes a second or no time. Where r²SCAN+rVV10 has a by-product leave within that second, its calculated exit is the further step, and gives no range. By our own criterion the inhibitor stays where a lone molecule takes the layer's form within 100 s at 100 Pa, and then can't return to the gas within a second. A form that loses an H to a metal, or an acidic one to a bare metallic nitride's N or a metal's adsorbed O (whose hop to the metal is assumed), stays instead unless it's over 0.2 eV uphill in free energy, with that H adsorbed or gone as H₂ at 0.1 Pa, and always where we lack the H's energy. The layer is then taken to be complete, unless heat removes one of its molecules, or takes one over the top of a scission on a metal (other than a β hydrogen's), within a second, which may only thin it, and the precursor then has no rate. Nor has it where a form that wouldn't last crosses such a top, or loses one of two fragments other than H, sooner than it returns to the gas. Otherwise, where no form stays the surface is taken to be clean, though a few molecules may still break there, and where only another form does, whose layer wasn't calculated, the precursor has no rate. A layer is full by our own cut-off on what a further molecule gains, and a missing molecule's site is as it was before the inhibitor came. Further bonds, cross-links and reactions of a molecule's leftover ligands are left out, and only a few sorts of loss were searched. A form that has given off a by-product is assumed not to return, though on a hydroxylated oxide it might, by taking a neighbouring OH's proton.", "the_inhibitor's_fate": {"Ru(0001)": {"note": "These leave out a possible way of decomposing, which wasn't searched.", "r²SCAN+rVV10": ["thins or decomposes", "thins or decomposes", "thins or decomposes"], "rev-vdW-DF2": ["thins or decomposes", "thins or decomposes", "thins or decomposes"], "optB88-vdW": ["thins or decomposes", "thins or decomposes", "thins or decomposes"]}, "SiO₂": {"r²SCAN+rVV10": ["stays", "stays", "is thinned by heat"], "rev-vdW-DF2": ["stays", "stays", "is thinned by heat"], "optB88-vdW": ["stays", "stays", "is thinned by heat"], "HSE06-D3(BJ)": ["stays", "stays", "is thinned by heat"], "ωB97M-V": ["stays", "stays", "is thinned by heat"]}}, "log10_of_the_precursor's_uptake_on_Ru(0001)_over_that_on_SiO₂": {"without the inhibitor": {"r²SCAN+rVV10": [6.3, 6.1, 5.9], "rev-vdW-DF2": [6.7, 6.4, 6.2], "optB88-vdW": [3.1, 3.5, 3.8], "spread": [3.6, 2.9, 2.4]}}, "at_250_C": {"the inhibitor": "By r²SCAN+rVV10, on Ru(0001) the inhibitor thins or decomposes, and on SiO₂ it stays. On Ru(0001) heat breaks up a better-held molecule of the layer in very roughly 10^-11 s (C₅H₁₄NSi* → CH₂* + C₄H₁₂NSi*, -0.7 eV), though its fragments may rejoin. What that leaves can differ from the calculated gap. On Ru(0001) H₂ removes a better-held molecule of the layer in about 10^-3 s (C₅H₁₄NSi* + H₂ → SiMe₃(NMe₂) + H*, +0.6 eV), which may only thin it, as it's crowded. What that leaves can differ from the calculated gap. On SiO₂ the inhibitor's own barrier is rough, as its top is no saddle. On SiO₂ heat removes a better-held molecule of the layer in very roughly 10^1 s (C₃H₉OSi* + H* → C₃H₁₀OSi, +2.2 eV), but that uses up the acidic H, and so only thins it. What that leaves can differ from the calculated gap. On SiO₂ one more molecule would still lower the free energy, by about 0.5 eV. On SiO₂ our full layer is denser than most measured trimethylsilyl layers on silica, so a real one may block far less.", "without the inhibitor": "By r²SCAN+rVV10, on Ru(0001) the precursor binds by 3.2 eV and stays, and is assumed to be taken up at every collision, which is an upper limit, as any barrier on its way in is left out. On SiO₂ the precursor is taken up by reacting (O–H* + RuCpEt(CO)₂ → O–Ru(C₅H₅)(CO)₂* + C₂H₆), at very roughly 10^-2 s⁻¹. On SiO₂ the top is approximate, so the rate is rough. Its calculated uptake is at least tenfold faster on Ru(0001) by all 3 methods. It's over 1 s⁻¹ on both by optB88-vdW."}}}